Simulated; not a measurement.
{"step": "cyclo[CCHCHCHCHCH]* + O* → cyclo[CCCHCHCHCH]* + OH*", "face": "Ru(10-15)", "about": "Part of a network of reactions for the thermal atomic layer deposition of Ru on itself. The slab was cut from the crystal at rev-vdW-DF2's lattice (a = 2.711, c = 4.276 Å), and is 7.2 Å thick, with its lowest 50% of atoms held. It has narrow (0001) terraces, between steps of both close-packed sorts. In rev-vdW-DF2's tests of this slab with Cl, CO and an adatom, a finer k-mesh than the energies' moved an energy of adsorption by up to 0.01 eV (0.6%), a wider cell (where the site was the same) by 0.01 eV (0.6%), and more held layers by 0.13 eV (7.0%), where the percentages are of those energies' mean size.", "method": "Plane-wave PAW DFT in our DFT code. rev-vdW-DF2 made the structures and vibrations, from starts that learned potentials proposed, and r²SCAN+rVV10, optB88-vdW and RPBE are single points on those structures. optB88-vdW is close kin to rev-vdW-DF2, so their agreement shows little, and RPBE has no dispersion, so it binds large fragments too weakly. A star marks what is adsorbed. Each fragment is alone in its cell on a clean face, where a film that grows is crowded and rough. Energies are electronic, with no zero-point energy unless they say so. The slab is Ru80, with its lowest 40 atoms held, in a cell of 1.35 nm² by 25 Å, with a dipole correction. Its k-mesh is 2×2 shifted for structures and 3×3 for energies, which are extrapolated from a Gaussian smearing of 0.2 eV. Each energy had a search for lower electronic states. rev-vdW-DF2's also tested for a magnet, and the other methods have spin only where it found one. Wavenumbers are with the slab held still, so by the reduced mass the stretch of a bond to one of its atoms is too low, by up to about half where that atom is much the lighter. Reactants and products are each at their lowest found, and apart, from runs that aren't among those timed here. Atoms count as bonded within 1.22 times the sum of their covalent radii plus 0.1 Å, and hollows of different stacking aren't told apart.", "search": "The learned potential PET-MAD began 18 scans and 40 guesses with the bonds half made, and refined the lowest, which it also tried at 24 other places. Another learned potential climbed from 32 copies of the lowest tops. DFT tried 3 of the lowest paths, and a lower one may exist. Moves between sites and conformers are taken to be faster than the step. One calculator jumped between all these structures, which is the likely cause of any warning on its trajectory's energy.", "known_errors": ["Against 15 barriers of small molecules on Ru, Rh, Ir and NiAl, derived from measurements (three are those of functionals that match molecular beams, one of them RPBE), the mean absolute error was 0.41 eV (46% of the mean size) in rev-vdW-DF2, 0.50 (55%) in r²SCAN+rVV10, 0.35 (39%) in optB88-vdW and 0.16 (18%) in RPBE. On average rev-vdW-DF2 put the 7 from the gas 0.56 eV (77%) too low, the 5 splittings on the surface 0.29 eV (31%) too low and the 3 recombinations 0.28 eV (22%) too high. In rev-vdW-DF2, 29 differences between them of over 0.2 eV (0.87 on average) were 58% off, and 86% had the right sign. So rev-vdW-DF2 missed our pass mark (0.2 eV and 25%, with differences under 50% off and 85% right in sign). RPBE met it. Trends between faces are barely tested. No measured case had a halogen, a precursor or a large ligand, or was on Mo or a silicide.", "A random 162 steps were searched again on PET-MAD alone, about three times as hard and from another seed. In rev-vdW-DF2 its top was over 0.1 eV lower (about 14% of a typical barrier) in 24, and that much higher in 11. Only 10 of the lower ones were converged saddles that lead to the products, and those were at most 0.5 eV lower.", "As a test of the program alone, VASP made r²SCAN+rVV10 single points on the same structures for 1099 steps of smaller fragments without spin. Its barriers differed from our DFT code's by a mean 0.004 eV (0.6% of their mean size), and by at most 0.03."], "outcome": "The top is a saddle that was converged on DFT's forces, with a negative curvature along its mode. DFT relaxations from its two sides gave the structures before and after it. Those could stop at 0.05 eV/Å, so either may be a shelf and no true minimum.", "top_above_the_reactants_eV": {"rev-vdW-DF2": 1.66, "r²SCAN+rVV10": 1.9, "optB88-vdW": 1.67, "RPBE": 1.67, "range": "0.24 eV, 14% of their mean size (0.24 eV without RPBE)"}, "reaction_energy_eV": {"rev-vdW-DF2": 0.44, "r²SCAN+rVV10": 0.55, "optB88-vdW": 0.45, "RPBE": 0.37, "range": "0.18 eV, 40% of their mean size (0.11 eV without RPBE)", "signs": "agree"}, "rates": {"about": "By transition-state theory, at kT/h over the highest in free energy of the top and the two sides, with no tunnelling, diffusion or count of equivalent paths. Where two fragments meet, a constant is per site, and is to be multiplied by both coverages. The adsorbate's atoms vibrate harmonically on a rigid slab, with imaginary modes and those under 50 cm⁻¹ raised to that, which understates the entropy of what is loosely bound.", "°C": [200, 300, 400], "forward": {"rev-vdW-DF2_zero_point_change_to_the_top_eV": -0.15, "rev-vdW-DF2_prefactor_over_the_top_at_300_°C_per_s": "6.3e+12", "log10_rate_constant_per_s": {"rev-vdW-DF2": [-3.3, -0.5, 1.5], "r²SCAN+rVV10": [-5.9, -2.6, -0.2], "optB88-vdW": [-3.4, -0.5, 1.5], "RPBE": [-3.4, -0.5, 1.5], "range": [2.6, 2.1, 1.7], "range_without_RPBE": [2.6, 2.1, 1.7]}}, "backward": {"rev-vdW-DF2_zero_point_change_to_the_top_eV": -0.15, "rev-vdW-DF2_prefactor_over_the_top_at_300_°C_per_s": "3.8e+12", "log10_rate_constant_per_s": {"rev-vdW-DF2": [1.2, 3.2, 4.6], "r²SCAN+rVV10": [-0.2, 2.1, 3.7], "optB88-vdW": [1.2, 3.2, 4.6], "RPBE": [0.3, 2.5, 4.0], "range": [1.4, 1.1, 0.9], "range_without_RPBE": [1.4, 1.1, 0.9]}}}, "in_rev-vdW-DF2": {"apart": {"cyclo[CCHCHCHCHCH]*": "C to 3 Ru; C to 1 Ru (×4); C to 2 Ru", "O*": "O to 2 Ru", "cyclo[CCCHCHCHCH]*": "C to 2 Ru (×2); C to 1 Ru (×4)", "OH*": "O to 2 Ru"}, "along_the_path": {"before": {"eV_against_the_top_on_the_structures_mesh": -0.76, "parting_C2–H3_Å": 1.15, "forming_H3–O12_Å": 2.65, "bonded": "C to 2 Ru; C to 1 Ru (×5); H to 1 Ru; O to 2 Ru"}, "top": {"eV_against_the_top_on_the_structures_mesh": 0.0, "parting_C2–H3_Å": 1.4, "forming_H3–O12_Å": 1.35, "bonded": "C to 2 Ru; C to 1 Ru (×5); O to 2 Ru"}, "after": {"eV_against_the_top_on_the_structures_mesh": -1.14, "parting_C2–H3_Å": 3.3, "forming_H3–O12_Å": 0.97, "bonded": "C to 2 Ru (×2); C to 1 Ru (×4); O to 2 Ru"}}, "at_the_top": {"bonds_to_the_slab_Å": {"C1–Ru(s)": [2.06, 2.45], "C2–Ru(s)": [2.16], "C4–Ru(s)": [2.23], "C6–Ru(s)": [2.24], "C8–Ru(s)": [2.26], "C10–Ru(s)": [2.16], "O12–Ru(s)": [2.0, 2.04]}, "own_bonds_Å": {"C1–C2": 1.45, "C2–H3": 1.4, "C2–C4": 1.45, "C4–C6": 1.44, "C6–C8": 1.45, "C1–C10": 1.46, "C8–C10": 1.43}, "bader_charge_e": -1.31, "bader_charges_e": {"C1": -0.25, "C2": -0.29, "C4": -0.1, "C6": -0.11, "C8": -0.1, "C10": -0.11, "O12": -0.91}, "work_function_eV": {"clean": 4.87, "with_it": 4.69}, "d_band_centre_of_the_bonded_atoms_when_clean_eV": -1.44, "largest_move_of_a_slab_atom_Å": 0.14, "wavenumbers_cm-1": "1557i 126 174 211 235 271 285 310 336 402 463 520 582 589 612 733 774 809 846 895 924 956 999 1031 1105 1116 1185 1271 1301 1320 1384 1397 3049 3052 3061 3073", "structure_Å": "C1 0.00 0.00 0.62; C2 -0.27 1.41 0.81; H3 -1.62 1.63 1.13; C4 0.65 2.21 1.60; H5 0.33 3.20 1.94; C6 1.81 1.59 2.16; H7 2.43 2.15 2.87; C8 1.95 0.14 2.15; H9 2.62 -0.32 2.87; C10 0.98 -0.66 1.47; H11 0.83 -1.71 1.73; O12 -2.95 1.62 1.34; Ru(s) 0.92 0.72 -1.54; Ru(s) -1.15 -0.84 -0.86; Ru(s) -1.39 1.89 -0.96; Ru(s) 2.29 2.35 0.11; Ru(s) 2.64 -0.49 0.10; Ru(s) -3.62 2.94 -0.05; Ru(s) -3.44 0.31 -0.10"}}, "run_times": ["a search for a fragment's poses with the learned potential PET-MAD (91 atoms): 623 s on 16 vCPUs (AMD EPYC).", "a search for a step's saddles with the learned potential PET-MAD (92 atoms): 559 s on 16 vCPUs (AMD EPYC).", "rev-vdW-DF2 search for a saddle and its ends in our DFT code, with the learned potential PET-MAD choosing the steps, 2 runs (92 atoms): 615 to 956 s each on 16 vCPUs (AMD EPYC).", "rev-vdW-DF2 relaxation of a slab in our DFT code (80 atoms): 45 s on 16 vCPUs (AMD EPYC).", "rev-vdW-DF2 single point on a slab in our DFT code, with a search for lower electronic states, 3 runs (80 to 92 atoms): 31 to 454 s each on 16 vCPUs (AMD EPYC).", "r²SCAN+rVV10 single point on a slab in our DFT code, with a search for lower electronic states, 2 runs (80 to 92 atoms): 170 to 237 s each on 16 vCPUs (AMD EPYC).", "optB88-vdW single point on a slab in our DFT code, with a search for lower electronic states, 2 runs (80 to 92 atoms): 45 to 240 s each on 16 vCPUs (AMD EPYC, Intel Xeon).", "RPBE single point on a slab in our DFT code, with a search for lower electronic states, 2 runs (80 to 92 atoms): 39 to 65 s each on 16 vCPUs (AMD EPYC).", "searches for saddles and their ends with a learned potential, and not DFT (92 atoms): 15 s on one shared H100.", "rev-vdW-DF2 force constants of an adsorbate by finite differences in our DFT code, 2 runs (92 atoms): 764 to 1,301 s each on 16 vCPUs (AMD EPYC)."]}